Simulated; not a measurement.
{"formula": "MgSb2Te4", "space_group": "R-3m", "property": "refractive index and optical absorption", "method": {"name": "r²SCAN with spin–orbit coupling, by independent particles, with the shift that would give HSE06's gap without the coupling, and without excitons, local fields or phonons", "program": "dft", "known_error": "In our tests it missed 15 measured gaps of compounds of Tl, Pb or Bi by 0.4 eV on average, mostly too low, and eight refractive indices were 4% too high."}, "notes": ["Each transition is smeared by 0.1 eV, which limits how well an onset is placed.", "Local fields would lower the index and the absorption most for light polarised perpendicular to its layers. In our tests on four layered semiconductors, that index less the one within the layers was 0.2 to 0.6 too high, so a large birefringence may be half the real one, and a small one many times too small or of the wrong sign.", "The remaining notes are on the crystal's structure and ground state.", "The ground state's two gaps alone don't show whether spin–orbit coupling has inverted the bands.", "Without spin–orbit coupling, a narrow gap in r²SCAN+rVV10 of a compound of Sb, Te, Hg or Tl can be too wide as well as too narrow.", "With spin–orbit coupling a gap in r²SCAN+rVV10 is usually too narrow, unless the bands are inverted, so it needn't be nearer the real one than the gap without."], "values": {"refractive_index_at_long_wavelengths": 4.71, "electronic_permittivity": 22.2, "refractive_index_at_589_nm": 5.34, "refractive_index_at_589_nm_by_polarisation": {"across c": 5.22, "along c": 5.61}, "birefringence_at_long_wavelengths": 0.439, "birefringence_at_589_nm": 0.389, "abbe_number": null, "onset_of_direct_absorption_at_1_per_μm_eV": 0.64, "onset_above_band_gap_eV": 0.15, "onset_of_direct_absorption_at_10_per_μm_eV": 1.25, "direct_absorption_at_589_nm_per_μm": 61, "efficiency_of_an_ideal_solar_cell_0.5_μm_thick_by_direct_absorption_percent": 13.0}, "structure": {"cell": {"a": 4.28, "c": 41.26}, "sites": [["Mg", "3a", 0, 0, 0], ["Sb", "6c", 0, 0, 0.4224], ["Te", "6c", 0, 0, 0.1295], ["Te", "6c", 0, 0, 0.2936]], "relaxed_in": "r²SCAN+rVV10", "starting_structure": "a calculated one from the Alexandria database"}, "ground_state": {"method": "r²SCAN+rVV10", "program": "dft", "energy_above_hull_meV_per_atom": 14, "magnetic_order": "none"}, "notes_on_the_results": {"notes": ["Every transition is moved up by 0.14 eV, which without the coupling would make the least direct gap 0.77 eV, as in HSE06. The coupling narrows r²SCAN's least direct gap by 0.28 eV, to 0.34 eV, which the shift makes 0.49 eV. It narrows r²SCAN's band gap by 0.28 eV, and the same change turns the 0.77 eV in HSE06 into 0.49 eV.", "Some polarisation reaches 1 per μm at 0.61 eV, and at 0.87 eV all of them do, a spread of 0.27 eV. By axis, it is first reached at 0.61 eV across c and 0.87 eV along c.", "Up to 7 eV, the mean ε₂, smoothed, has a peak of 33 at 2.7 eV.", "Light of 589 nm lies above the direct gap, so the index there is the real part of a complex one, which we haven't tested and which can change fast with the wavelength. The mean index doesn't rise from 656 nm to 486, where it is 5.88 and 4.92, so it has no Abbe number.", "Sunlight (AM1.5G) offers 66.8 mA/cm² above the band gap of 0.49 eV, of which a film 500 nm thick on a mirror, with no reflection at its front, absorbs 61.4. With only the radiative loss of a perfect absorber with that gap, a film's efficiency would be 13.0%.", "Without the coupling, by the same functional and shift, absorption would reach 1 per μm at 1.06 eV, which is 0.29 eV above its band gap of 0.77 eV; at 589 nm the absorption would be 57 per μm and the index 5.63; a film's efficiency would be 21.5%.", "The onsets share the error of HSE06's gap. In our tests on 27 semiconductors to which it gave under 1 eV, HSE06 missed the measured gap by 0.2 eV on average."]}, "run_times": {"this_property": ["r²SCAN single point, 2 runs (7 atoms): 5 s (49 k-points) and 8 s (196 k-points) on 4 vCPUs (AMD EPYC).", "r²SCAN single point with band energies, 3 runs (7 atoms, 121 k-points): from 10 s (bands at 19 k-points) to 15 s (bands at 88 k-points) on 4 vCPUs (AMD EPYC), summing to 36 s.", "HSE06 single point with band energies (7 atoms, 100 k-points, bands at 5 k-points): 30 s on 16 vCPUs (AMD EPYC).", "r²SCAN+SOC single point with band energies (7 atoms, 100 k-points, with a search for the band edges over many further k-points): 12 s on 16 vCPUs (AMD EPYC).", "r²SCAN+SOC single point with independent-particle optics (7 atoms, 196 k-points, 5,292-point k-mesh for the optics, 78 empty bands): 23 min on 16 vCPUs (AMD EPYC).", "r²SCAN single point with independent-particle optics (7 atoms, 196 k-points, 5,292-point k-mesh for the optics, 39 empty bands): 83 s on 16 vCPUs (AMD EPYC).", "r²SCAN single point with independent-particle optics (7 atoms, 169 k-points, 39 empty bands): 2.6 min on 4 vCPUs (AMD EPYC).", "Together these used 7.0 vCPU-hours."]}}